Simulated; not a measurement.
{"formula": "Ta2Pd3Se8", "space_group": "Pbam", "property": "effective masses", "method": {"name": "r²SCAN without spin–orbit coupling or phonons, as the bare bands' conductivity masses, averaged over each edge's carriers at 300 K", "program": "The DFT code and BoltzTraP2 26.3.1", "known_error": "In our tests against HSE06 with spin–orbit coupling, r²SCAN's mean masses were 8% off for the electrons of 12 semiconductors and 13% off for the holes of nine, which were mostly too light."}, "notes": ["A carrier's mass is the harmonic mean over directions.", "The distance to the next band is the least at one k-point, among the states within 0.1 eV of the edge.", "Coordinates of k are in the reciprocal axes of the conventional cell."], "caution": "Some of these results are doubtful; see the notes after them.", "structure": {"cell": {"a": 11.053, "b": 15.456, "c": 3.583}, "sites": [["Pd", "2a", 0, 0, 0], ["Pd", "4g", 0.1406, 0.2782, 0], ["Ta", "4h", 0.2007, 0.8769, 0.5], ["Se", "4g", 0.0322, 0.8434, 0], ["Se", "4g", 0.2223, 0.9996, 0], ["Se", "4h", 0.0679, 0.3759, 0.5], ["Se", "4h", 0.2334, 0.7134, 0.5]], "relaxed_in": "r²SCAN", "starting_structure": "a calculated one from the Materials Project"}, "values": {"electron_mass_mₑ": 0.56, "electron_masses_by_direction_mₑ": {"along c": 0.31, "along a": 0.62, "along b": 2.3}, "electron_density_of_states_mass_mₑ": 1.2, "effective_density_of_conduction_states_at_300_K_per_cm3": 3.2e+19, "conduction_bottom_at": "near k = (0, 0, 0.23)", "distance_to_the_next_conduction_band_eV": 0.0, "hole_mass_mₑ": 1.6, "hole_masses_by_direction_mₑ": {"along b": 1.3, "along a": 1.7, "along c": 1.9}, "hole_density_of_states_mass_mₑ": 2.1, "effective_density_of_valence_states_at_300_K_per_cm3": 7.8e+19, "valence_top_at": "near k = (0, 0.39, 0)", "distance_to_the_next_valence_band_eV": 0.0}, "ground_state": {"method": "r²SCAN", "program": "dft", "energy_above_hull_meV_per_atom": 0, "magnetic_order": "none"}, "notes_on_the_results": {"notes": ["HSE06 puts the conduction bottom at Γ, so the electrons' masses may differ from these.", "The remaining notes are on the crystal's structure and ground state.", "At its size, the gap in r²SCAN is typically 20 to 40% too narrow, by our tests, and can be under half the real one."]}, "run_times": {"this_property": ["r²SCAN single point with band energies, 6 runs (26 atoms, 40 k-points): from 25 s (bands at 28 k-points) to 2.0 min (bands at 320 k-points) on 16 vCPUs (AMD EPYC), summing to 8.9 min.", "r²SCAN single point with band energies (26 atoms, 40 k-points, bands at 2 k-points): 72 s on 4 vCPUs (AMD EPYC).", "BoltzTraP2, band interpolation and Boltzmann transport (26 atoms, 12 bands, 645 irreducible k-points): 10 s on 4 vCPUs (AMD EPYC).", "Together these used 2.5 vCPU-hours."]}}